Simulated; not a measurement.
{"formula": "ZrTiMoPt", "space_group": "F-43m", "property": "optical response and colour of a metal", "method": {"name": "r²SCAN", "program": "dft", "known_error": "In our tests on 21 metals, its reflectance near 633 nm missed the measured one by 4 percentage points in the median, but by 19 to 28 in copper, TiN and AuAl₂, and in an earlier test by 38 in VN."}, "notes": ["The spectrum is that of independent particles, without local fields or spin–orbit coupling. The free electrons' damping isn't calculated, but taken as 0.1 eV. The transitions between bands are smeared by 0.1 eV, and their lifetimes, which would smooth peaks and dips, are left out.", "A reflectance is a flat surface's at normal incidence, and the colour is that of its mirror reflection in daylight. They and ε are means over polarisations. The film is free-standing and has that mean ε, and the sunlight is AM1.5G. The sphere is far smaller than the wavelength, and a value for a range is a mean over photon energy. The dip is the lowest clear local minimum from 390 to 750 nm, and its place is only rough.", "The lowest plasmon is taken as the first energy at which ε₁ rises through zero with an ε₂ under 2, or under 5 if that zero is sharp. The strongest peak of energy loss can lie far higher. Over 8 eV ε₁ often grazes zero, so the plasmon can be many eV wide, and another zero could have counted. Its energy hasn't been tested against measurement."], "structure": {"cell": {"a": 6.458}, "sites": [["Zr", "4a", 0, 0, 0], ["Ti", "4b", 0.5, 0.5, 0.5], ["Mo", "4c", 0.25, 0.25, 0.25], ["Pt", "4d", 0.75, 0.75, 0.75]], "relaxed_in": "r²SCAN", "starting_structure": "a calculated one from the Alexandria database"}, "values": {"unscreened_plasma_energy_of_free_electrons_eV": 3.44, "lowest_plasmon_eV": 14.21, "interband_onset_eV": null, "reflectance_percent": {"450 nm": 65, "550 nm": 56, "633 nm": 57, "650 nm": 58}, "permittivity_at_633_nm": {"ε1": 2.6, "ε2": 27}, "dip_in_reflectance": {"wavelength_nm": 580, "reflectance_percent": 54}, "interband_ε2": {"0.5 eV": 62, "0.75 eV": 63, "1 eV": 42, "1.25 eV": 44, "1.5 eV": 40, "2 eV": 26, "3 eV": 20, "5 eV": 11}, "colour_CIELAB": {"L*": 80, "a*": 0, "b*": -7, "C*": 7}, "sunlight_absorbed_by_an_opaque_piece_percent": 38, "daylight_through_a_10_nm_film_percent": 14, "absorption_of_a_small_sphere_in_water_um2_per_um3": {"400 to 700 nm": 9.0, "700 to 1350 nm": 3.4}, "mean_interband_ε2_from_800_to_2500_nm": 50}, "ground_state": {"method": "r²SCAN", "program": "dft", "energy_above_hull_meV_per_atom": 88, "magnetic_order": "none"}, "notes_on_the_results": {"notes": ["The mean ε₁ first rises through zero at 0.44 eV, but with an ε₂ of 74 that is too damped to count as a plasmon. The lowest zero that is sharp, or has little loss, is the plasmon at 14.21 eV.", "Up to 8 eV, the mean ε₂ of the transitions between bands has a local peak of 38 at 2.5 eV. It is already over 1 at 0.3 eV, the lowest energy that is looked at, so no onset is given. A clear window, in which it stays under 1 just above the plasmon, is looked for only where the plasmon lies under 5 eV.", "Between 0.5 and 5 eV, a small sphere of it in water absorbs with its most prominent peak at 2.04 eV, where its cross-section for each volume is 7.7 μm² per μm³ and ε is 4.7 + 26i. By 5 eV that cross-section has risen further, to 48. The sphere's plasmon needs ε₁ near −3.5 and a small ε₂."]}, "run_times": {"this_property": ["r²SCAN single point with independent-particle optics (4 atoms, 1,024 k-points, 71 bands, k·p interpolation between the k-points): 41 s on 4 vCPUs (Intel Xeon)."]}}